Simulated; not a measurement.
{"formula": "LaZn2", "space_group": "Imma", "property": "surface energy and work function", "of": {"face": "(0 1 1)", "termination": "La, with Zn at 0.10 Å beneath it as cut"}, "method": {"name": "r²SCAN on a slab", "program": "dft", "known_error": "In our r²SCAN tests, work functions were 0.2 eV too low on average and up to 0.7 (37 faces of 16 crystals), and five elements' mean surface energies within 21% of measurement; compounds' are untested."}, "notes": ["The surface stress is rough: in our test on one face of a metal, it went from 0.8 to 1.9 N/m with the mesh and the thickness.", "The cut breaks 24.1 La–Zn (3.24 to 3.46 Å), 12.0 La–La (3.86 to 3.88 Å) and 4.0 Zn–Zn (2.63 Å) bonds per nm², for the two new faces together.", "The slab is bare and stoichiometric. A learned potential (PET-OMat) chose its cut and starting positions, from which r²SCAN relaxed it. A reconstruction may have been missed, and no other thickness was tried."], "caution": "The crystal's structure or ground state is in some doubt; see the notes after the results.", "values": {"surface_energy_J_per_m2": 0.78, "work_function_eV": 2.72, "tensile_surface_stress_averaged_over_directions_N_per_m": 1.1, "outer_atoms_move_out_from_slab_middle_A": {"La": -0.01}}, "structure": {"cell": {"a": 4.67, "b": 7.611, "c": 7.466}, "sites": [["La", "4e", 0, 0.25, 0.0425], ["Zn", "8h", 0, 0.0632, 0.6636]], "relaxed_in": "r²SCAN", "starting_structure": "a calculated one from the Materials Project", "slab": {"atoms": 18, "thickness_A": 16.0, "surface_cell": {"a": 4.67, "b": 5.82, "gamma": 66.3}}}, "ground_state": {"method": "r²SCAN", "program": "dft", "energy_above_hull_meV_per_atom": 0, "magnetic_order": "none"}, "notes_on_the_results": {"notes": ["The remaining notes are on the crystal's structure and ground state.", "Learned potentials relaxed some other structures of this formula and put them higher, and DFT didn't calculate them, so one may still be lower."]}, "run_times": {"this_property": ["The learned potential PET-OMat, first guess at the structure, which DFT may not use (6 atoms): 9 s on 4 vCPUs (Intel Xeon).", "The learned potential PET-OMat, screening and relaxations of candidate slabs, 3 runs (at most 112 atoms): from 30 s (1 face) to 2.6 min (12 faces) on 16 vCPUs, summing to 3.8 min.", "r²SCAN relaxation in a fixed cell, 4 runs (cell with vacuum): from 27 s (18 atoms, 64 k-points, 5 steps) to 3.4 min (48 atoms, 28 k-points, 4 steps) on 16 vCPUs (AMD EPYC), summing to 6.2 min.", "r²SCAN single point, 8 runs: from 12 s (6 atoms, 1,700 k-points) to 4.8 min (48 atoms, 50 k-points, cell with vacuum) on 16 vCPUs (AMD EPYC), summing to 9.9 min.", "Together these used 5.3 vCPU-hours.", "These runs were for 4 cuts of its faces together."]}}